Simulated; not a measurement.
{"formula": "BiGeTe3", "space_group": "P2_1/m", "property": "optical response and colour of a metal", "method": {"name": "r²SCAN+rVV10", "program": "dft", "known_error": "In our tests on 21 metals, its reflectance near 633 nm missed the measured one by 4 percentage points in the median, but by 19 to 28 in copper, TiN and AuAl₂, and in an earlier test by 38 in VN."}, "notes": ["The spectrum is that of independent particles, without local fields or spin–orbit coupling. The free electrons' damping isn't calculated, but taken as 0.1 eV. The transitions between bands are smeared by 0.1 eV, and their lifetimes, which would smooth peaks and dips, are left out.", "A reflectance is a flat surface's at normal incidence, and the colour is that of its mirror reflection in daylight. They and ε are means over polarisations. The film is free-standing and has that mean ε, and the sunlight is AM1.5G. The sphere is far smaller than the wavelength, and a value for a range is a mean over photon energy.", "Local fields would change ε most for light polarised perpendicular to its layers.", "The lowest plasmon is taken as the first energy at which ε₁ rises through zero with an ε₂ under 2, or under 5 if that zero is sharp. The strongest peak of energy loss can lie far higher. Over 8 eV ε₁ often grazes zero, so the plasmon can be many eV wide, and another zero could have counted. Its energy hasn't been tested against measurement."], "caution": "The crystal's structure or ground state is in some doubt; see the notes after the results.", "structure": {"cell": {"a": 7.369, "b": 4.069, "c": 10.557, "beta": 86.23}, "sites": [["Bi", "2e", 0.0712, 0.25, 0.1748], ["Ge", "2e", 0.4111, 0.25, 0.7813], ["Te", "2e", 0.1155, 0.25, 0.6409], ["Te", "2e", 0.4034, 0.25, 0.3493], ["Te", "2e", 0.7285, 0.25, 1.0155]], "relaxed_in": "r²SCAN+rVV10", "starting_structure": "a calculated one from the Alexandria database"}, "values": {"unscreened_plasma_energy_of_free_electrons_eV": 2.76, "least_unscreened_plasma_energy_over_polarisations_eV": 1.22, "polarisation_of_plasmon_and_onset": "in the direction in which the crystal conducts best", "lowest_plasmon_eV": 16.57, "interband_onset_eV": null, "reflectance_percent": {"450 nm": 63, "550 nm": 60, "633 nm": 53, "650 nm": 51}, "permittivity_at_633_nm": {"ε1": 31, "ε2": 19}, "interband_ε2": {"0.5 eV": 47, "0.75 eV": 21, "1 eV": 15, "1.25 eV": 9.8, "1.5 eV": 7.0, "2 eV": 23, "3 eV": 27, "5 eV": 3.8}, "colour_CIELAB": {"L*": 81, "a*": -3, "b*": -4, "C*": 5}, "sunlight_absorbed_by_an_opaque_piece_percent": 48, "daylight_through_a_10_nm_film_percent": 11, "width_of_hyperbolic_range_eV": 0.0, "absorption_of_a_small_sphere_in_water_um2_per_um3": {"400 to 700 nm": 6.4, "700 to 1350 nm": 4.0}, "mean_interband_ε2_from_800_to_2500_nm": 17}, "ground_state": {"method": "r²SCAN+rVV10", "program": "dft", "energy_above_hull_meV_per_atom": 84, "magnetic_order": "none"}, "notes_on_the_results": {"notes": ["The free electrons' plasma energy is 2.76 eV (3.5 along b, 3.0 at 42° from c and 1.2 at 39° from a). The plasmon is given for light polarised in the direction in which the crystal conducts best. That polarisation's ε₁ first rises through zero at 1.09 eV, but with an ε₂ of 14 that is too damped to count as a plasmon. The lowest zero that is sharp, or has little loss, is the plasmon at 16.57 eV.", "Up to 8 eV, the mean ε₂ of the transitions between bands has local peaks of 49 at 0.4 eV, 40 at 2.4 eV and 4.7 at 6.7 eV. For light polarised in the direction in which the crystal conducts best, the ε₂ of the transitions between bands is already over 1 at 0.3 eV, the lowest energy that is looked at, so no onset is given. A clear window, in which it stays under 1 just above the plasmon, is looked for only where the plasmon lies under 5 eV.", "At 633 nm, depending on the polarisation, the reflectance runs from 51 to 56%, a contrast of 4 points by the unrounded values.", "Between 0.5 and 5 eV, a small sphere of it in water absorbs with its most prominent peak at 1.21 eV, where its cross-section for each volume is 5.6 μm² per μm³ and ε is 2.7 + 10i for the polarisation that absorbs most. By 5 eV that cross-section has risen further, to 123. The sphere's plasmon needs ε₁ near −3.5 and a small ε₂.", "From 0.3 eV, the lowest energy that is looked at, to 1.08 eV, ε₁ is negative for one polarisation and positive for another, and that is the widest of several such stretches. But to count as hyperbolic it has to be larger in size than ε₂ in both, and no such range is 0.05 eV wide. Within that stretch it comes nearest at 0.30 eV, where ε is −63 + 69i along b and 20 + 22i at 43° from a.", "The remaining notes are on the crystal's structure and ground state.", "The crystal's relaxation moved far from the starting structure.", "The crystal lies 84 meV per atom above another structure of this formula, one built by analogy with a form of SnGeTe₃, in space group P-31m."]}, "run_times": {"this_property": ["r²SCAN+rVV10 single point with independent-particle optics (10 atoms, 192 k-points, 85 empty bands): 25 min on 16 vCPUs (AMD EPYC)."]}}